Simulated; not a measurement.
{"formula": "La2Cu2Au3", "space_group": "Cmcm", "property": "relaxed structure and formation energy", "method": {"name": "r²SCAN", "program": "our DFT code", "known_error": "On alloys and other crystals with few anions or none in our tests, it missed measured formation enthalpies by 0.05 eV per atom and volumes by 1.5% on average. Its competing phases and elements may have used any of our builds. Put on one zero, their energies agreed within 0.13 meV per atom in nine of ten, but about one magnetic run in fifty ended in another state."}, "notes": ["A learned potential took the relaxation's first steps, and DFT finished it. No distortion of lower symmetry was looked for, except any that an order of spins or orbitals brings, so the crystal may be unstable against one.", "The values with spin–orbit coupling rest on a further run, with no atom moved. All the others leave it out. In our tests on six compounds, our DFT code and VASP differed by 0.01 eV per atom on average in the coupling's effect on the formation energy.", "The hull is built from a list of measured and predicted phases of these elements, in the same method. Most of those were relaxed by a learned potential and then loosely by DFT, which in a few left the potential's cell as it was.", "In our tests the cohesive energies of 22 transition metals missed by 0.4 eV per atom on average, and a compound carries its elements' errors in proportion.", "The states at the Fermi level are averaged over about 0.1 eV.", "A label such as La1 counts that element's sites, in the structure's order.", "The formation energy is relative to double hcp La, fcc Cu and fcc Au.", "Our list of phases has no other structure of this formula, so none was compared."], "structure": {"cell": {"a": 4.199, "b": 19.538, "c": 7.434}, "sites": [["La", "4c", 0, 0.062, 0.25], ["La", "4c", 0, 0.8354, 0.25], ["Cu", "8f", 0, 0.3056, 0.5537], ["Au", "4c", 0, 0.2203, 0.25], ["Au", "8f", 0, 0.4336, 0.0601]], "relaxed_in": "r²SCAN", "before_relaxation": {"source": "a calculated one from the Alexandria database", "space_group": "Cmcm", "cell": {"a": 4.211, "b": 19.611, "c": 7.557}, "sites": [["La", "4c", 0, 0.0614, 0.25], ["La", "4c", 0, 0.836, 0.25], ["Cu", "8f", 0, 0.3041, 0.549], ["Au", "4c", 0, 0.2196, 0.25], ["Au", "8f", 0, 0.4336, 0.061]]}}, "values": {"formation_energy_eV_per_atom": -0.6, "energy_above_hull_meV_per_atom": 43, "cohesive_energy_eV_per_atom": 4.3, "band_gap_eV": 0.0, "states_at_fermi_level_per_eV_per_atom": 0.59, "unenhanced_sommerfeld_coefficient_mJ_per_K2_per_mol_of_atoms": 1.4, "density_g_per_cm3": 10.84, "volume_Å3_per_atom": 21.78, "magnetic_order": "none", "formation_energy_with_spin_orbit_eV_per_atom": -0.619, "band_gap_with_spin_orbit_eV": 0.0, "states_at_fermi_level_with_spin_orbit_per_eV_per_atom": 0.53, "dimensions_of_bonding": 3, "is_polar": false, "nearest_neighbours_Å": {"Cu–Au": 2.61, "La–Au": 3.08}, "neighbours": {"La1": "9 Au (1 at 3.09, 4 at 3.12 and 4 at 3.56 Å)", "La2": "6 Au (2 at 3.08 and 4 at 3.18 Å) and 6 Cu (2 at 3.12 and 4 at 3.14 Å)", "Cu": "4 Au (2 at 2.61, 1 at 2.64 and 1 at 2.81 Å), 3 Cu (1 at 2.92 and 2 at 3.13 Å) and 3 La (1 at 3.12 and 2 at 3.14 Å)", "Au1": "6 Cu (4 at 2.61 and 2 at 2.81 Å) and 3 La (2 at 3.08 and 1 at 3.09 Å)", "Au2": "1 Cu at 2.64 Å, 2 Au at 2.74 and 2.82 Å and 6 La (2 at 3.12, 2 at 3.18 and 2 at 3.56 Å)"}, "lowest_mixture_of_other_formulas": [{"formula": "La2CuAu3", "space_group": "Pmm2", "share_of_atoms": 0.701, "formation_energy_eV_per_atom": -0.75, "structure_is_from": "OQMD"}, {"formula": "LaCu13", "space_group": "Fm-3c", "share_of_atoms": 0.182, "formation_energy_eV_per_atom": -0.077, "structure_is_from": "the Materials Project"}, {"formula": "LaAu2", "space_group": "Imma", "share_of_atoms": 0.117, "formation_energy_eV_per_atom": -0.883, "structure_is_from": "the Materials Project"}], "energy_above_that_mixture_meV_per_atom": 43}, "notes_on_the_results": {"notes": ["No lower state came from starting with parallel or opposed spins."]}, "run_times": {"relaxation_and_ground_state": ["The learned potential PET-MAD, first guess at the structure, which DFT may not use (14 atoms): 15 s on 4 vCPUs (AMD EPYC).", "Our DFT code, r²SCAN single point, 3 runs (14 atoms): from 17 s (120 k-points, light settings) to 25 s (36 k-points, spin-polarised) on 4 vCPUs, summing to 61 s.", "Our DFT code, r²SCAN single point, 9 runs: from 7 s (14 atoms, 135 k-points, spin-polarised, light settings) to 24 s (28 atoms, 60 k-points, spin-polarised, light settings) on 16 vCPUs (AMD EPYC), summing to 2.0 min.", "Our DFT code, r²SCAN relaxation (14 atoms, 120 k-points, 6 steps): 16 s on 16 vCPUs (AMD EPYC).", "Our DFT code, r²SCAN single point with band energies (14 atoms, 144 k-points, bands at 152 k-points): 24 s on 16 vCPUs (AMD EPYC).", "Our DFT code, r²SCAN single point with density of states (14 atoms, 80 k-points, 640-point k-mesh for the density of states): 17 s on 16 vCPUs (AMD EPYC).", "Our DFT code, r²SCAN+SOC single point with density of states (14 atoms, 80 k-points, 640-point k-mesh for the density of states): 2.4 min on 16 vCPUs (Intel Xeon).", "Together these used 91 vCPU-minutes."]}}